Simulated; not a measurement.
{"formula": "Cr5Ge3", "space_group": "I4/mcm", "property": "relaxed structure and ground state", "method": {"name": "MS2", "program": "VASP 6.6.1", "in_general": "The crystal is relaxed with density functional theory in VASP, a plane-wave PAW code, using MS2, a meta-GGA functional, with spin. DFT starts from a learned potential's guess (PET-MAD or PET-OMat) where that lies near the starting structure, and from the starting structure too where the guess goes far. A few collinear magnetic orders are tried wherever a moment survives, and the relaxation keeps the starting symmetry unless such an order lowers it. All this is at 0 K, for perfectly ordered crystals, without zero-point energy, spin–orbit coupling, a Hubbard U or long-range dispersion forces. VASP gives the energies, forces and stresses, and our own optimiser moves the atoms and the cell, with the stress corrected for the finite cutoff. In our tests, runs on one structure settled in states up to 0.17 eV per atom apart, and volumes were up to 8% too small.", "caveats": ["In our tests on magnetic metals, MS2's runs in VASP on one structure settled in states up to 0.17 eV per atom apart."]}, "caution": "Some of these results are doubtful; see the notes after them.", "values": {"volume_Å3_per_atom": 13.06, "density_g_per_cm3": 7.6, "formation_energy_eV_per_atom": -0.005, "band_gap_eV": 0.0, "magnetic_order": "antiferromagnetic", "net_spin_moment_μB_per_formula_unit": 0.0, "largest_atomic_spin_moment_μB": 2.51}, "structure": {"cell": {"a": 9.377, "c": 4.752}, "sites": [["Cr", "4b", 0, 0.5, 0.25], ["Cr", "16k", 0.0793, 0.2297, 0], ["Ge", "4a", 0, 0, 0.25], ["Ge", "8h", 0.1646, 0.6646, 0]], "relaxed_in": "MS2", "starting_structure": "a calculated one from the Materials Project", "before_relaxation": {"space_group": "I4/mcm", "cell": {"a": 9.321, "c": 4.717}, "sites": [["Cr", "4b", 0, 0.5, 0.25], ["Cr", "16k", 0.0782, 0.2351, 0], ["Ge", "4a", 0, 0, 0.25], ["Ge", "8h", 0.1666, 0.6666, 0]]}}, "notes_on_the_results": {"notes": ["Relaxed Cr₅Ge₃: space group I4/mcm, 16 atoms in the primitive cell, 13.06 Å³ per atom, 7.60 g/cm³", "Neighbours: Cr1 has 10 Cr (2 at 2.38 and 8 at 2.90 Å) and 4 Ge at 2.49 Å. Cr2 has 6 Ge at 2.48 to 2.70 Å and 5 Cr (1 at 2.53, 2 at 2.80 and 2 at 2.90 Å). Ge1 has 2 Ge at 2.38 Å and 8 Cr at 2.57 Å. Ge2 has 10 Cr (2 at 2.48, 4 at 2.49 and 4 at 2.70 Å).", "Formation energy: −0.005 eV per atom, from antiferromagnetic bcc Cr (space group Im-3m) and Ge (space group Fd-3m).", "Magnetism: antiferromagnetic, with no net moment. Spins are opposed in all of the Cr2–Cr2 pairs at 2.53 Å and in all at 2.80 Å. The moments within atomic spheres, whose radii are about 0.4 of each atom's shortest bond and so grow with it, are Cr2 ±2.51 and ±1.13 μB.", "This is the lowest state found from 81 collinear starts (12 more did not converge). On one structure close to the final one, rougher runs with fewer k-points give the states these energies in meV per magnetic atom, by the share of pairs that are opposed: this order (all of Cr2–Cr2 at 2.53 Å, all at 2.80 Å and all at 3.10 Å), −146; all of Cr2–Cr2 at 2.53 Å, all at 2.80 Å and none at 3.10 Å, −108; none of Cr2–Cr2 at 2.53 Å, all at 2.80 Å and half at 3.10 Å, −62; all of Cr1–Cr1 at 2.38 Å, none of Cr2–Cr2 at 2.53 Å, all at 2.80 Å and none at 3.10 Å, −56; parallel, 0. With each relaxed and with the full k-points, this state lies 131 meV per magnetic atom below parallel spins. The list leaves out further states, from −134 up. The atoms that count as magnetic here are 4/5 of the Cr.", "Parallel spins gain 9.7 meV per magnetic atom when they are relaxed from the opposed order's symmetrised structure and larger moments. That shifts atoms by up to 0.06 Å, and the gain includes any tilts or other moves that come with it. The comparison of the orders is with that state.", "This order shifts atoms by up to 0.05 Å, which is averaged out in the structure above.", "Band gap (MS2): none, as the valence and conduction bands overlap, by at least 0.13 eV. The density of states at the Fermi level, averaged over about 0.1 eV, is 0.22 per eV per atom."]}, "run_times": {"this_calculation": ["VASP, MS2 single point, 3 runs (16 atoms, light settings): from 19 min (160 k-points) to 26 min (24 k-points, spin-polarised) on 4 vCPUs, summing to 70 min.", "VASP, MS2 single point, 87 runs (spin-polarised): from 12 min to 6.0 h (both of those: 16 atoms, 160 k-points, light settings) on 16 vCPUs, summing to 158 h.", "VASP, MS2 single point (32 atoms, 160 k-points, spin-polarised): 2.0 h on 32 vCPUs (AMD EPYC).", "The learned potential PET-OMat, finite-difference Hessian to precondition DFT's relaxation, 15 runs: from 8 s to 13 s (both of those: 16 atoms) on 4 vCPUs, summing to 2.7 min.", "VASP, MS2 relaxation, 4 runs (16 atoms, spin-polarised): from 51 min (81 k-points, 5 steps) to 2.7 h (81 k-points, 6 steps) on 16 vCPUs, summing to 5.9 h.", "VASP, MS2 relaxation, 10 runs (spin-polarised): from 45 min (16 atoms, 144 k-points, 3 steps) to 6.7 h (16 atoms, 160 k-points, 12 steps) on 32 vCPUs, summing to 20 h.", "VASP, MS2 single point, with its SCF unconverged, 14 runs (16 atoms, 160 k-points, spin-polarised, light settings): 3.0 to 5.8 h each on 16 vCPUs, summing to 72 h.", "VASP, check of an input that wasn't run, unfinished, 9 runs: 1 to 2 s each on 16 vCPUs, summing to 15 s.", "VASP, MS2 single point, unfinished, 7 runs (16 atoms, 160 k-points, spin-polarised, light settings): 6.0 h each on 16 vCPUs, summing to 42 h.", "VASP, MS2 relaxation, unfinished (16 atoms, 160 k-points, spin-polarised): 10 h on 32 vCPUs (AMD EPYC).", "VASP, MS2 single point with band energies (16 atoms, 320 k-points, bands at 248 k-points, spin-polarised): 66 min on 32 vCPUs (AMD EPYC).", "Together these used 5488 vCPU-hours."]}}